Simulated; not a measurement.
{"formula": "Ca2Sc3Bi4", "space_group": "P2_1/c", "property": "electric field gradients and quadrupole couplings", "method": {"name": "r²SCAN+rVV10", "program": "dft", "known_error": "In our tests on 74 crystals, none a known magnet or with a U, 83 quadrupole couplings lay typically 10% from the measured ones, but small ones can be far off, and in four salts with nearly degenerate d orbitals Fe's Mössbauer splittings were mostly 1.6 to 3 times too large."}, "notes": ["The gradients are for atoms at rest. Vzz is the tensor's principal value of largest size. A coupling is the size of eQVzz/h, for the isotope's tabulated quadrupole moment Q (Stone, IAEA, INDC(NDS)-0833, 2021, and for Bi arXiv:2503.19488). A site's number counts its element's sites in the structure's order. The gradients are calculated with harder PAW data than usual, which can change the gradients at elements other than Bi by about a tenth.", "Spin–orbit coupling is left out, which can move the gradients at and beside Bi. In our tests it moved some heavy elements' by next to nothing, and Bi's in Bi₂Se₃ by over half.", "The gradients are those of the magnetic state, whose order, uneven filling of the orbitals or slight distortion can give a site a gradient or an asymmetry that the structure's symmetry forbids. Where it makes a site's atoms differ, the largest is given. An NQR line leaves out the hyperfine field of that order, which would split it."], "caution": "Some of these results are doubtful; see the notes after them.", "values": {"sites": {"Ca": {"Vzz_1e21_V_per_m2": -1.78, "asymmetry": 0.75, "isotope": "43Ca", "quadrupole_coupling_size_MHz": 1.75, "highest_NQR_line_MHz": 0.353}, "Sc1": {"Vzz_1e21_V_per_m2": -1.11, "asymmetry": 0.6, "isotope": "45Sc", "quadrupole_coupling_size_MHz": 5.89, "highest_NQR_line_MHz": 1.21}, "Sc2": {"Vzz_1e21_V_per_m2": 1.62, "asymmetry": 0.21, "isotope": "45Sc", "quadrupole_coupling_size_MHz": 8.62, "highest_NQR_line_MHz": 1.84}, "Bi1": {"Vzz_1e21_V_per_m2": -11.7, "asymmetry": 0.2, "Vzz_axis": "at 54° to its shortest bond (to Sc)", "isotope": "209Bi", "quadrupole_coupling_size_MHz": 120, "highest_NQR_line_MHz": 19.9}, "Bi2": {"Vzz_1e21_V_per_m2": 11.2, "asymmetry": 0.98, "isotope": "209Bi", "quadrupole_coupling_size_MHz": 114, "highest_NQR_line_MHz": 17.4}}}, "structure": {"cell": {"a": 8.186, "b": 8.126, "c": 8.114, "beta": 113.89}, "sites": [["Ca", "4e", 0.3122, 0.1774, 0.456], ["Sc", "2a", 0, 0, 0], ["Sc", "4e", 0.2492, 0.6462, 0.2551], ["Bi", "4e", 0.0005, 0.6527, 0.8515], ["Bi", "4e", 0.4049, 0.5467, 0.668]], "relaxed_in": "r²SCAN+rVV10", "starting_structure": "a guess, made by putting other elements into another crystal's structure, and relaxing or resizing it with learned potentials"}, "ground_state": {"method": "r²SCAN+rVV10", "program": "dft", "energy_above_hull_meV_per_atom": 0, "magnetic_order": "ferromagnetic"}, "notes_on_the_results": {"notes": ["By Löwdin's projections, Bi1's p orbital along the axis of Vzz holds 1.38 electrons, and the two across it 1.33 each on average; Bi2's p orbital along the axis of Vzz holds 1.35 electrons, and the two across it 1.37 each on average. These counts move charge from anions to cations, so they compare only between sites with like neighbours, and to about 0.03 electron. In our tests an imbalance of under 0.2 electron followed the gradient poorly.", "At Ca, Sc1 and Sc2, a coarser mesh of k-points may change the gradient by up to a quarter, or by 0.04 × 10²¹ V/m² where it is small.", "Where the asymmetry is near 1, Vzz's sign and axis say little.", "The remaining notes are on the crystal's structure and ground state.", "DFT often gives a metal weak moments that the real one lacks, so this one's may not be real."]}, "run_times": {"this_property": ["r²SCAN+rVV10 single point with electric field gradients (18 atoms, 392 k-points, spin-polarised, 800 eV cutoff): 4.5 min on 32 vCPUs (AMD EPYC).", "r²SCAN+rVV10 single point with electric field gradients (18 atoms, 180 k-points, spin-polarised, 800 eV cutoff): 3.8 min on 16 vCPUs (AMD EPYC).", "r²SCAN+rVV10 single point (18 atoms, 192 k-points, spin-polarised): 2.4 min on 16 vCPUs (AMD EPYC).", "Together these used 4.0 vCPU-hours."]}}